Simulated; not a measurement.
{"formula": "CaRh2Zn3", "space_group": "P6/mmm", "property": "relaxed structure and formation energy", "method": {"name": "r²SCAN", "program": "dft", "known_error": "On alloys and other crystals with few anions or none in our tests, it missed measured formation enthalpies by 0.05 eV per atom and volumes by 1.5% on average. Its competing phases and elements may have used any of our builds. Put on one zero, their energies agreed within 0.13 meV per atom in nine of ten, but about one magnetic run in fifty ended in another state."}, "notes": ["A learned potential took the relaxation's first steps, and DFT finished it. No distortion of lower symmetry was looked for, except any that an order of spins or orbitals brings, so the crystal may be unstable against one.", "The hull is built from a list of measured and predicted phases of these elements, in the same method. Most of those were relaxed by a learned potential and then loosely by DFT, which in a few left the potential's cell as it was.", "In our tests the cohesive energies of 22 transition metals missed by 0.4 eV per atom on average, and a compound carries its elements' errors in proportion.", "The states at the Fermi level are averaged over about 0.1 eV.", "The formation energy is relative to fcc Ca, fcc Rh and hcp Zn."], "caution": "Some of these results are doubtful; see the notes after them.", "values": {"formation_energy_eV_per_atom": -0.497, "energy_above_hull_meV_per_atom": 41, "cohesive_energy_eV_per_atom": 3.39, "band_gap_eV": 0.0, "states_at_fermi_level_per_eV_per_atom": 0.34, "unenhanced_sommerfeld_coefficient_mJ_per_K2_per_mol_of_atoms": 0.79, "density_g_per_cm3": 7.26, "volume_Å3_per_atom": 16.86, "magnetic_order": "none", "dimensions_of_bonding": 3, "is_polar": false, "nearest_neighbours_Å": {"Rh–Zn": 2.54, "Ca–Rh": 3.11}, "neighbours": {"Ca": "6 Rh at 3.11 Å, 12 Zn at 3.36 Å and 2 Ca at 4.01 Å", "Rh": "6 Zn at 2.54 Å, 3 Ca at 3.11 Å and 3 Rh at 3.11 Å", "Zn": "4 Rh at 2.54 Å, 4 Zn at 2.70 Å and 4 Ca at 3.36 Å [distorted icosahedron]"}, "lowest_mixture_of_other_formulas": [{"formula": "RhZn2", "space_group": "Cmcm", "share_of_atoms": 0.5, "formation_energy_eV_per_atom": -0.428, "structure_is_from": "Alexandria"}, {"formula": "CaRhZn", "space_group": "Imma", "share_of_atoms": 0.5, "formation_energy_eV_per_atom": -0.511, "structure_is_from": "Alexandria"}], "energy_above_that_mixture_meV_per_atom": -27}, "structure": {"cell": {"a": 5.394, "c": 4.015}, "sites": [["Ca", "1a", 0, 0, 0], ["Rh", "2c", "1/3", "2/3", 0], ["Zn", "3g", 0.5, 0, 0.5]], "relaxed_in": "r²SCAN", "before_relaxation": {"source": "a calculated one from the Open Quantum Materials Database", "space_group": "P6/mmm", "cell": {"a": 5.442, "c": 4.065}, "sites": [["Ca", "1a", 0, 0, 0], ["Rh", "2c", "1/3", "2/3", 0], ["Zn", "3g", 0.5, 0, 0.5]]}}, "notes_on_the_results": {"notes": ["The crystal lies 41 meV per atom above another structure of this formula, one built by analogy with a form of CaRh₂Cd₃, in space group P6/mmm too but with its atoms arranged differently. That structure has a formation energy of −0.538 eV per atom and 16.9 Å³ per atom, and is listed with 18 atoms in its primitive cell. On its own mesh of k-points, that structure's gap is zero in r²SCAN.", "The relaxed crystal is itself among the listed phases, one from OQMD.", "No lower state came from starting with parallel spins."]}, "run_times": {"relaxation_and_ground_state": ["The learned potential PET-MAD, first guess at the structure, which DFT may not use (6 atoms): 14 s on 4 vCPUs (AMD EPYC).", "r²SCAN single point, 5 runs (6 atoms): from 7 s (150 k-points, spin-polarised) to 11 s (972 k-points) on 4 vCPUs (AMD EPYC), summing to 43 s.", "r²SCAN relaxation (6 atoms, 441 k-points, 5 steps): 12 s on 4 vCPUs (AMD EPYC).", "r²SCAN single point with band energies (6 atoms, 640 k-points, bands at 171 k-points): 12 s on 4 vCPUs (AMD EPYC).", "Together these used 5.4 vCPU-minutes."]}}